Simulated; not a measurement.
{"formula": "Ca2AlVO5", "space_group": "Cm", "property": "electronic permittivity and Born charges", "method": {"name": "HSE06 perturbation theory, with the ions held, on the structure from r²SCAN+U (U = 1 eV on V), in its magnetic order", "program": "dft", "known_error": "In our tests of HSE06 on 15 magnetic insulators, beside four in which it gave no value or didn't finish, the electronic permittivity was typically 6% from the measured one, and no crystal's mean error was much over 10%, except in two compounds of Eu, whose values were 20 and 51% too high."}, "notes": ["The indices and the reflectance, at normal incidence, hold well below the gap and above the vibrations, and the polarisability is by Clausius and Mossotti's relation. A single permittivity is a mean over directions, and the single index and the reflectance follow from the mean electronic permittivity. The principal indices are listed lowest first, and the birefringence is their spread.", "Tensors have x along a and y in the plane of a and b, and a Born tensor is that of the atom at its site's listed position, with a row for each direction of the field. An element's sites are numbered in the structure's order.", "The structure's stability wasn't tested in HSE06.", "The remaining notes are on the crystal's structure and ground state.", "In our tests on oxides, the gap in r²SCAN with a U missed measured ones by 0.5 eV on average, and was about as often too wide as too narrow.", "r²SCAN+U can choose the wrong magnetic order, or give one to a crystal that really has none.", "With a U, an order of the d orbitals can distort a crystal far more than it really does."], "caution": "Some of these results are doubtful; see the notes after them.", "values": {"electronic_permittivity": 3.7, "refractive_index": 1.92, "principal_refractive_indices": [1.818, 1.933, 2.016], "birefringence": 0.198, "reflectance_below_the_gap": 0.1, "electronic_polarisability_Å3_per_formula_unit": 12.2, "electronic_permittivity_tensor": [[4.05, 0, 0.05], [0, 3.3, 0], [0.05, 0, 3.75]], "born_charges_e": [{"site": "Ca1", "mean": 2.39, "tensor": [[2.45, -0.02, 0.06], [0.02, 2.22, -0.07], [0.07, -0.07, 2.49]]}, {"site": "Ca2", "mean": 2.39, "tensor": [[2.5, -0.09, 0.06], [-0.08, 2.22, 0.03], [0.05, 0, 2.46]]}, {"site": "Al1", "mean": 2.65, "tensor": [[2.39, 0, -0.07], [0, 3.1, 0], [-0.03, 0, 2.47]]}, {"site": "Al2", "mean": 2.66, "tensor": [[2.46, 0, -0.04], [0, 3.09, 0], [-0.08, 0, 2.42]]}, {"site": "V", "mean": 3.62, "tensor": [[4.35, -0.24, 0.24], [0, 2.51, -0.02], [0.19, -0.26, 4.0]]}, {"site": "O1", "mean": -2.03, "tensor": [[-2.33, 0, 0.14], [0, -2.06, 0], [0.17, 0, -1.7]]}, {"site": "O2", "mean": -2.03, "tensor": [[-1.68, 0, 0.14], [0, -2.05, 0], [0.11, 0, -2.37]]}, {"site": "O3", "mean": -2.06, "tensor": [[-1.75, 0.07, -0.09], [0.13, -2.61, 0.25], [-0.09, 0.2, -1.8]]}, {"site": "O4", "mean": -2.47, "tensor": [[-4.07, 0, -0.18], [0.02, -1.38, 0], [0.03, 0, -1.97]]}, {"site": "O5", "mean": -2.44, "tensor": [[-2.08, 0, -0.09], [0, -1.39, -0.02], [-0.23, 0, -3.85]]}, {"site": "O6", "mean": -2.06, "tensor": [[-1.81, -0.21, -0.09], [-0.25, -2.62, -0.12], [-0.09, -0.05, -1.74]]}]}, "structure": {"cell": {"a": 7.719, "b": 14.328, "c": 5.347, "beta": 133.24}, "sites": [["Ca", "4b", 0, 0.1401, 0], ["Ca", "4b", 0.0642, 0.3597, 0.0596], ["Al", "2a", 0.1082, 0, 0.5714], ["Al", "2a", 0.4564, 0, 0.418], ["V", "4b", 0.0321, 0.25, 0.5405], ["O", "2a", 0.1805, 0, 0.3136], ["O", "2a", 0.3828, 0, 0.0157], ["O", "4b", 0.1033, 0.3961, 0.6323], ["O", "4b", 0.2798, 0.2351, 0.536], ["O", "4b", 0.2844, 0.2343, 0.0403], ["O", "4b", 0.4603, 0.3959, 0.4878]], "relaxed_in": "r²SCAN+U (U = 1 eV on V)", "starting_structure": "a calculated one from the Materials Project"}, "ground_state": {"method": "r²SCAN+U", "program": "dft", "energy_above_hull_meV_per_atom": 0, "magnetic_order": "antiferromagnetic"}, "notes_on_the_results": {"notes": ["Where the gap without exact exchange is narrow or closed, as it is here, HSE06's electronic permittivity can be far off.", "The remaining notes are on the crystal's structure and ground state.", "The crystal's relaxation began in space group Ima2 with 18 atoms in the primitive cell, and didn't keep that symmetry."]}, "run_times": {"this_property": ["HSE06 single point (36 atoms, 16 k-points, spin-polarised): 10 min on 16 vCPUs (AMD EPYC).", "HSE06 DFPT permittivity and Born charges with their ground state (36 atoms, 16 k-points, further k-points of its own for the field's response, spin-polarised): 6.8 min on 32 vCPUs (AMD EPYC).", "Together these used 6.4 vCPU-hours."]}}